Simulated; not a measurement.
{"formula": "LiI", "space_group": "Fm-3m", "property": "the electronic and static permittivities, Born charges and optical vibrations at Γ", "method": {"name": "the dielectric response, starting from the crystal as relaxed in PBE0", "program": "our DFT code", "run_in": "PBE0", "as_run": ["Our DFT code calculated the response to a field and the vibrations at Γ by perturbation theory in PBE0, for the relaxed crystal."], "by_quantity": ["birefringence: PBE0, of the electrons alone, at long wavelengths; in size", "refractive index: PBE0, of the electrons alone, at long wavelengths"], "in_general": "Perturbation theory gives the electronic permittivity and, except in most magnets, the Born charges. Where it can't take the ground state's functional, another stands in. Harmonic vibrations give the ions' part. Against measurements, r²SCAN's electronic permittivity was typically 5% off (HSE06's 2%), at worst 31% high or 66% low, and the top frequency 3%. Across 120 crystals, r²SCAN's static permittivity was typically 4% off below 20, and 21% above. Our DFT code gives the electrons' response and force constants. A repeat uses VASP. Our own scripts take slopes where runs give only forces or Berry phases, impose symmetry and sum rules, find the modes, and apply Gonze and Lee's formulas."}, "notes": ["Our DFT code calculated the response to a field and the vibrations at Γ by perturbation theory in PBE0, for the relaxed crystal."], "structure": {"cell": {"a": 5.999}, "sites": [["Li", "4a", 0, 0, 0], ["I", "4b", 0.5, 0.5, 0.5]], "relaxed_in": "PBE0", "starting_structure": "a measured one from the Crystallography Open Database"}, "values": {"electronic_permittivity": 3.85, "static_permittivity": 21.2, "refractive_index": 1.963, "birefringence": 0, "lowest_optical_vibration_at_Γ_in_cm⁻¹": 118, "highest_vibration_at_Γ_without_the_longitudinal_shift_in_cm⁻¹": 118, "highest_vibration_at_Γ_with_the_longitudinal_shift_in_cm⁻¹": 277}, "notes_on_the_results": {"notes": ["Electronic permittivity ε∞, with the ions held: 3.85. Well below the gap and above the vibrations, the mean gives a refractive index of 1.963.", "Born charges in e, as means over directions: Li +1.32, I −1.32.", "Static permittivity, with the ions free and the cell held: 21.2. The ions' part comes from the vibration at 118 cm⁻¹, whose kinetic energy is 95% Li.", "Optical vibrations at Γ, without the longitudinal shift, in cm⁻¹: 118* (×3). Those marked * are infrared-active. With the field that a long polar wave brings, the highest frequency in any direction is 277 cm⁻¹."]}, "run_times": {"this_calculation": ["Our DFT code, PBE0 DFPT Γ-point phonons with their ground state (2 atoms, 6×6×6 k-mesh): 21 s on 16 vCPUs (Intel Xeon).", "Our DFT code, PBE0 single point (2 atoms, 4×4×4 k-mesh): 2 s on 16 vCPUs (Intel Xeon).", "Our DFT code, PBE0 DFPT permittivity and Born charges with their ground state, 2 runs (2 atoms): 4 s (4×4×4 k-mesh) and 13 s (6×6×6 k-mesh) on 16 vCPUs (Intel Xeon).", "Together these used 11 vCPU-minutes."]}}